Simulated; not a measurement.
{"formula": "Ba2YPaO6", "space_group": "C2/m", "property": "relaxed structure and formation energy", "method": {"name": "r²SCAN", "program": "dft", "known_error": "On compounds of Pa to Cm in our tests, with or without rVV10, it missed over 50 measured formation enthalpies by 0.07 to 0.08 eV per atom and 147 volumes by 2.2% on average. Its competing phases and elements may have used any of our builds. Put on one zero, their energies agreed within 0.13 meV per atom in nine of ten, but about one magnetic run in fifty ended in another state."}, "notes": ["A learned potential took the relaxation's first steps, and DFT finished it. No distortion of lower symmetry was looked for, except any that an order of spins or orbitals brings, so the crystal may be unstable against one.", "The values with spin–orbit coupling rest on a further run, with no atom moved. All the others leave it out. With Pa to Cm we haven't tested the coupling's effect on the formation energy against measurement, and it can differ much between functionals and between programs.", "The hull is built from a list of measured and predicted phases of these elements, in the same method. Most of those were relaxed by a learned potential and then loosely by DFT, which in a few left the potential's cell as it was.", "In our tests the cohesive energies of 22 transition metals missed by 0.4 eV per atom on average, and a compound carries its elements' errors in proportion.", "In our tests the cohesive energies of Th to Cm missed by up to 1 eV per atom.", "A label such as O1 counts that element's sites, in the structure's order.", "The formation energy is relative to bcc Ba, hcp Y (ferromagnetic in r²SCAN, unlike the real metal; the moments lower that metal by about 40 meV per Y atom), tetragonal Pa and O₂ molecules.", "Few compounds of Pa have been made, so a missing competing phase is likelier than usual.", "Protactinium has no stable isotope, so this crystal is radioactive.", "Where empty 5f levels set the gap, that in r²SCAN can be far narrower than a hybrid functional's, and we haven't tested it against measurement.", "With spin–orbit coupling a gap in r²SCAN is usually too narrow, so it needn't be nearer the real one than the gap without."], "structure": {"cell": {"a": 10.702, "b": 6.177, "c": 6.225, "beta": 125.59}, "sites": [["Ba", "4i", 0.2502, 0, 0.7423], ["Y", "2a", 0, 0, 0], ["Pa", "2d", 0, 0.5, 0.5], ["O", "4i", 0.2553, 0, 0.1783], ["O", "8j", 0.0424, 0.2544, 0.2972]], "relaxed_in": "r²SCAN", "before_relaxation": {"source": "a guess, made by putting other elements into another crystal's structure, and relaxing or resizing it with learned potentials", "space_group": "C2/m", "cell": {"a": 10.693, "b": 6.18, "c": 6.205, "beta": 125.44}, "sites": [["Ba", "4i", 0.2501, 0, 0.7416], ["Y", "2a", 0, 0, 0], ["Pa", "2d", 0, 0.5, 0.5], ["O", "4i", 0.2551, 0, 0.1781], ["O", "8j", 0.0425, 0.254, 0.2973]]}}, "values": {"formation_energy_eV_per_atom": -3.644, "energy_above_hull_meV_per_atom": 0, "cohesive_energy_eV_per_atom": 6.81, "band_gap_eV": 3.85, "gap_is_direct": false, "least_direct_gap_eV": 3.88, "density_g_per_cm3": 6.85, "volume_Å3_per_atom": 16.73, "magnetic_order": "none", "formation_energy_with_spin_orbit_eV_per_atom": -3.656, "band_gap_with_spin_orbit_eV": 3.6, "least_direct_gap_with_spin_orbit_eV": 3.64, "dimensions_of_bonding": 3, "is_polar": false, "nearest_neighbours_Å": {"Pa–O": 2.18, "Y–O": 2.26, "Ba–O": 2.68}, "neighbours": {"Ba": "11 O at 2.68 to 3.38 Å [1 more O at 3.54 Å]", "Y": "6 O (4 at 2.26 and 2 at 2.27 Å) [YO₆ octahedron]", "Pa": "6 O at 2.18 Å [PaO₆ octahedron]", "O1": "1 Pa at 2.18 Å, 1 Y at 2.27 Å and 3 Ba (1 at 2.68 and 2 at 3.13 Å)", "O2": "1 Pa at 2.18 Å, 1 Y at 2.26 Å and 4 Ba (2 at 2.81 and 2 at 3.38 Å)"}, "shortest_distances_of_other_pairs_Å": {"Ba–Pa": 3.76, "Ba–Y": 3.76}, "lowest_mixture_of_other_formulas": [{"formula": "Ba4Pa2O9", "space_group": "P2_1/c", "share_of_atoms": 0.75, "formation_energy_eV_per_atom": -3.489, "structure_is_by_analogy": true}, {"formula": "Y2O3", "space_group": "Ia-3", "share_of_atoms": 0.25, "formation_energy_eV_per_atom": -3.871, "structure_is_from": "the Materials Project"}], "energy_above_that_mixture_meV_per_atom": -60}, "notes_on_the_results": {"notes": ["Through its 11 O, Ba shares faces with 4 Ba, 3 Y and 3 Pa, edges with 2 Ba, 1 Y and 1 Pa, and corners with 10 Ba. Through its 6 O, Y shares faces with 6 Ba, edges with 2 Ba, and corners with 6 Pa. Through its 6 O, Pa shares faces with 6 Ba, edges with 2 Ba, and corners with 6 Y.", "Another structure of this formula, one from the Materials Project in space group Fm-3m, lies 33 meV per atom above the crystal.", "The relaxed crystal is itself among the listed phases, one built by analogy with a form of Ba₂NdTaO₆.", "No moments survive from a start with parallel spins.", "The band gap is indirect, from the zone-boundary point k = (1, 0, 0) to the zone-boundary point k = (1, 0, −0.5). The least direct gap lies at the zone-boundary point k = (1, 0, 0). Here k is in the reciprocal axes of the conventional cell."]}, "run_times": {"relaxation_and_ground_state": ["The learned potential PET-MAD, first guess at the structure, which DFT may not use (10 atoms): 11 s on 4 vCPUs (AMD EPYC).", "r²SCAN single point, 3 runs (10 atoms): from 9 s (48 k-points) to 20 s (6×6×6 k-mesh) on 4 vCPUs (Intel Xeon), summing to 40 s.", "r²SCAN relaxation (10 atoms, 60 k-points, 5 steps): 17 s on 4 vCPUs (Intel Xeon).", "r²SCAN single point with band energies, 2 runs (10 atoms, 60 k-points): 17 s (bands at 58 k-points) and 20 s (bands at 116 k-points) on 4 vCPUs (Intel Xeon).", "r²SCAN+SOC single point with band energies, 2 runs (10 atoms, 48 k-points): 9 s (bands at 10 k-points) and 25 s (with a search for the band edges over many further k-points) on 16 vCPUs (Intel Xeon).", "Together these used 16 vCPU-minutes."]}}